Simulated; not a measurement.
{"formula": "CdSnAs2", "space_group": "I-42d", "property": "the elastic constants, and the bulk, shear and Young's moduli", "method": {"name": "small strains, starting from the crystal as relaxed in BEEF-vdW", "program": "VASP 6.6.1", "run_in": "BEEF-vdW", "as_run": ["VASP strained the relaxed crystal, in BEEF-vdW."], "in_general": "The cell is strained slightly along each independent direction, its atoms are relaxed, and the elastic constants are read from the stresses, in the ground state's own method and magnetic order. The moduli are Hill's means for a dense polycrystal at 0 K. They say how a perfect crystal gives at first, and nothing of when it yields or breaks. Our DFT code, VASP or ABINIT gives the forces and stresses, and our own scripts fit the constants to them. Outside our DFT code they also relax the atoms, and they correct VASP's stress for its cutoff."}, "notes": ["VASP strained the relaxed crystal, in BEEF-vdW."], "values": {"bulk_modulus_in_GPa": 44, "shear_modulus_in_GPa": 22, "Young's_modulus_in_GPa": 56}, "structure": {"cell": {"a": 6.269, "c": 12.268}, "sites": [["Cd", "4a", 0, 0, 0], ["Sn", "4b", 0, 0, 0.5], ["As", "8d", 0.2545, 0.25, 0.125]], "relaxed_in": "BEEF-vdW", "starting_structure": "a calculated one from the Materials Project"}, "notes_on_the_results": {"notes": ["Elastic constants in GPa (atoms relaxed under strains of about 1%, x along a and y in the plane of a and b): C₁₁ = 63.0, C₁₂ = 34.0, C₁₃ = 34.5, C₃₃ = 61.2, C₄₄ = 29.5, C₆₆ = 28.5.", "A polycrystal, by Hill's mean: bulk modulus 43.7 GPa, shear modulus 21.8 GPa, Young's modulus 56.0 GPa, Poisson's ratio 0.29."]}, "run_times": {"this_calculation": ["The learned potential PET-OMat, finite-difference Hessian to precondition DFT's relaxation, 4 runs (8 atoms): 10 to 11 s each on 4 vCPUs (AMD EPYC), summing to 43 s.", "VASP, BEEF-vdW relaxation in a fixed cell for the elastic constants, 4 runs (8 atoms, 11×11×11 k-mesh, 3 steps): 17 to 30 min each on 16 vCPUs, summing to 93 min.", "Together these used 25 vCPU-hours."]}}